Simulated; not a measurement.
{"property": "capture of carriers at a defect's level", "host": "diamond", "formula": "C", "space_group": "Fd-3m", "defect": "W on a site of C", "symbol": "W_C", "level": "(0/-1)", "series": ["Capture at the levels of W_C in diamond", "Capture at the (0/-1) level of W_C in diamond, alone and with a neighbouring defect", "Capture at the (0/-1) level of defects on a site of C in diamond", "Capture at the (0/-1) level of W on a group-IV site, in several hosts"], "method": "Every value is calculated by DFT, and not measured, in our plane-wave PAW DFT code. Each is under its method's name: the screened hybrid HSE06; DD-r²SCAN, which is r²SCAN with a share of 1/ε∞ = 0.173 of unscreened exact exchange; the middle-range hybrid HISS; or plain r²SCAN, whose gap is too narrow. The cell has 216 sites, on r²SCAN's lattice, with a shifted 2×2×2 k-mesh and smooth cutoffs centred on 390 eV (HSE06, DD-r²SCAN, HISS and r²SCAN). Each charge's start came from a search of many sites, shapes and spins in r²SCAN and HSE06. HSE06 relaxed those starts. To find two states that a downhill path joins, one charge's structure is then given the other charge and relaxed. Each method relaxed both states at those spins, and followed each along the line through the minima, with closed shells kept unpolarised. Lower electronic states were searched for at both minima's structures, and not at the other points. The points take a looser SCF tolerance than the default, which moved a test's energy by under 0.2 meV. Where the carrier leaves its orbital on the defect, the difference of the two curves is extended as a straight line. Levels have Kumagai and Oba's correction (Phys. Rev. B 89, 195205), and count from that method's own band edges. Cross-sections follow Alkauskas, Yan and Van de Walle (Phys. Rev. B 90, 075202), on each method's anharmonic curves. All take HSE06's electron–phonon coupling with the bands within 26 meV of the edge, uncorrected for the cell's charge, and a point charge's Sommerfeld factor at HSE06's harmonic mean mass. That analysis is by our own code. There is no spin–orbit coupling, dispersion term, vibrational entropy or narrowing of the gap by vibrations.", "lab_check": {"result": "This kind missed most of the marks that were set before it was compared with measurements. Only its levels passed. The figures are HSE06's, mostly for Si, Ge and GaN, and no gate oxide or silicon nitride was checked.", "levels": "Passed in HSE06 and DD-r²SCAN, and missed in the other two. 55 of 57 were found, and missed by 0.13 eV on average (10% of the gap), and by up to 0.67. DD-r²SCAN's missed by 0.13, HISS's by 0.18 and r²SCAN's by 0.28. Differences within a host missed by 0.14 eV, which is 90% of their mean size, though those over 0.2 eV had the right sign in 93% of pairs. The only three in oxides (Ga₂O₃ and ZnO) were all about 0.4 eV too shallow (34 to 71% of their depth). HSE06's gaps of GaN and AlN are 8% too narrow, and the other hybrids' 5 to 16% too wide. Oxides' gaps may be further off.", "relaxation_energies": "Missed. 20 were too large by 0.17 eV on average (53% of the measured mean), as an offset and not a factor, and the other hybrids' were larger still. In GaN about 0.07 eV of that comes from how the measured ones are defined. Changes within a host were good to 28%, and those over 0.1 eV had the right sign in 96% of pairs. Ten phonon energies were 37% too low, largely as they leave out the ions beyond the cell.", "light": "Missed. All 16 energies were too low, by 0.45 eV on average (17%; DD-r²SCAN's missed by 12% and HISS's by 11%) and by up to 1.3 in ZnO, though changes over 0.2 eV within a host all had the right sign. Ten widths in GaN were within 11% on average, but their order was unreliable.", "cross_sections": "Missed badly. 30 of 44 got a value. The 16 that release under three times their relaxation energy were off by a median factor of 10, and by up to 10⁵. The other 14 were off by a median factor of about 6,000, and by up to 10¹⁰ or more, nearly all too low, as were all 7 at attractive centres.", "barriers": "Missed. The cross-sections' own had a value for only 11, which missed by 0.02 eV on average, or as much as their size. Of the 16 classical barriers on the curves, 8 were under 0.1 eV, and the rest were 0.12 to 2.3 eV. So a high barrier or a small cross-section here doesn't show that the real capture is slow."}, "known_error": "A random sample, of 69 levels of 25 defects, was repeated in HSE06 in a cell about twice as large, at one k-point. In gaps over 2 eV the levels moved by 0.3% of the gap on average, the relaxation energies by 1.5% of their mean and the barriers by 5% of theirs. In narrower gaps those were 1.3%, 7% and 27%, the last mostly in a few cases. Cross-sections typically moved under twofold, but at worst by over 10⁵ (in Ge). By the later, fuller set of those repeats, about one in nine distances between the minima, and one in seven Huang–Rhys factors, moved by 10% or more. Searching 26 crossings in all coordinates changed their barriers by about 20% of their mean, and lowered 5 by over 0.1 eV. In a small cell, VASP's HSE06 repeated 172 sums of the two relaxation energies to 0.3% of their mean in the wider gaps, and to 0.5% in the narrower. In one more it ended in another electronic state, and was 55% higher. A barrier that rests on an extended curve is rough. Searching 47 defects again, with three times the random moves, found a state that was over 0.1 eV lower at 5 of their 154 stable charges (3%), all in oxides.", "definitions": "Q is the mass-weighted distance along the straight line from the higher charge's minimum (x = 0) to the lower's (x = 1). A charge's relaxation energy is its energy at the other's structure above its own minimum. Its phonon energy is from the cell's curvature along Q about that minimum, and its Huang–Rhys factor counts the phonons in its relaxation. A barrier on the curves is the least classical energy at which the two states meet, with the carrier at its band's edge. Tunnelling or a crossing off the line can make a real activation energy far lower, and a repulsive centre's field adds to it. Marcus's is (released − λ)²/4λ, for the mean relaxation energy λ, where the two are within twofold. A capture is inverted if it releases more than the final charge's relaxation energy. Light's energies are vertical ones, between the level and that band's edge. They're given where they lie in the gap and both charges keep the carrier on the defect, and don't show that it glows. A width is at half height, for a Gaussian. It takes one vibration along the line for all those in the cell, and so is narrower than they would give wherever soft and stiff ones both take part. A cross-section is for direct capture by many phonons alone, into one final structure, and is the coefficient over √(3kT/m), with the density-of-states mass. It leaves out capture through excited or hydrogen-like states, other vibrations, Auger capture and light, so a real one can be far larger. The carrier is taken to be in its band, though many oxides trap holes by themselves. A host's atom between the sites, with an empty site beside it, has sometimes just swung aside by about 1 Å, with its bonds whole. A small v is a vacancy.", "band_gap_eV": {"HSE06": 5.29, "DD-r²SCAN": 5.59, "HISS": 6.02, "r²SCAN": 4.36}, "level_above_valence_band_eV": {"HSE06": 4.28, "DD-r²SCAN": 4.49, "HISS": 4.81, "r²SCAN": 3.74}, "distance_between_the_minima_u½Å": {"HSE06": 0.19, "DD-r²SCAN": 0.19, "HISS": 0.18, "r²SCAN": 0.19}, "longest_move_of_an_atom_Å": {"HSE06": 0.01, "DD-r²SCAN": 0.01, "HISS": 0.01, "r²SCAN": 0.01}, "states": [{"charge": 0, "net_spin_μB": 2, "structure_in_HSE06": "One W lies on a 4-fold site of C, with 12 C at 1.87 to 2.59 Å. Only an atom's twelve nearest neighbours are counted, and others may be as near as the last.", "relaxation_energy_eV": {"HSE06": 0.03, "DD-r²SCAN": 0.03, "HISS": 0.03, "r²SCAN": 0.03}, "phonon_energy_meV": {"HSE06": 82, "DD-r²SCAN": 84, "HISS": 83, "r²SCAN": 84}, "Huang_Rhys_factor": {"HSE06": 0.35, "DD-r²SCAN": 0.35, "HISS": 0.34, "r²SCAN": 0.34}}, {"charge": -1, "net_spin_μB": 1, "structure_in_HSE06": "One W lies on a 4-fold site of C, with 12 C at 1.86 to 2.60 Å. Only an atom's twelve nearest neighbours are counted, and others may be as near as the last.", "relaxation_energy_eV": {"HSE06": 0.03, "DD-r²SCAN": 0.03, "HISS": 0.03, "r²SCAN": 0.03}, "phonon_energy_meV": {"HSE06": 82, "DD-r²SCAN": 84, "HISS": 83, "r²SCAN": 84}, "Huang_Rhys_factor": {"HSE06": 0.35, "DD-r²SCAN": 0.35, "HISS": 0.34, "r²SCAN": 0.34}}], "electron_capture": {"reaction": "W_C(0) + e⁻ → W_C(-1)", "centre": "neutral", "energy_released_eV": {"HSE06": 1.02, "DD-r²SCAN": 1.1, "HISS": 1.2, "r²SCAN": 0.62}, "barrier_rests_on_an_extended_curve_in": "HSE06, DD-r²SCAN, HISS and r²SCAN", "barrier_on_the_curves_eV": {"HSE06": "over 2.5", "DD-r²SCAN": "over 2.5", "HISS": "over 2.5", "r²SCAN": "over 2.5"}, "Marcus's_barrier_eV": {"HSE06": "over 2.5", "DD-r²SCAN": "over 2.5", "HISS": "over 2.5", "r²SCAN": "over 2.5"}, "emitted_light_eV": {"HSE06": 0.99, "DD-r²SCAN": 1.07, "HISS": 1.18, "r²SCAN": 0.59}, "its_width_at_0_K_eV": {"HSE06": 0.11, "DD-r²SCAN": 0.12, "HISS": 0.11, "r²SCAN": 0.11}, "absorbed_light_that_frees_the_carrier_eV": {"HSE06": 1.05, "DD-r²SCAN": 1.13, "HISS": 1.23, "r²SCAN": 0.65}, "doubts_on_the_cross_section": "In HSE06 the capture releases over three times its relaxation energy, where one vibration gives far too little, and other routes usually take over.", "direct_multiphonon_cross_section_at_300_K_cm²": {"HSE06": "under 1e-24", "DD-r²SCAN": "under 1e-24", "HISS": "under 1e-24", "r²SCAN": 1.4e-22}, "in_HSE06": {"coupling_eV_per_u½Å": 0.0075, "coupling_taken_at": "W_C(-1)", "Sommerfeld_factor_at_300_K": 1.0}}, "hole_capture": {"reaction": "W_C(-1) + h⁺ → W_C(0)", "centre": "attractive", "energy_released_eV": {"HSE06": 4.28, "DD-r²SCAN": 4.49, "HISS": 4.81, "r²SCAN": 3.74}, "barrier_on_the_curves_eV": {"HSE06": "over 2.5", "DD-r²SCAN": "over 2.5", "HISS": "over 2.5", "r²SCAN": "over 2.5"}, "Marcus's_barrier_eV": {"HSE06": "over 2.5", "DD-r²SCAN": "over 2.5", "HISS": "over 2.5", "r²SCAN": "over 2.5"}, "emitted_light_eV": {"HSE06": 4.25, "DD-r²SCAN": 4.46, "HISS": 4.79, "r²SCAN": 3.71}, "its_width_at_0_K_eV": {"HSE06": 0.11, "DD-r²SCAN": 0.12, "HISS": 0.11, "r²SCAN": 0.12}, "absorbed_light_that_frees_the_carrier_eV": {"HSE06": 4.3, "DD-r²SCAN": 4.51, "HISS": 4.84, "r²SCAN": 3.76}, "doubts_on_the_cross_section": "In HSE06 the capture releases over three times its relaxation energy, where one vibration gives far too little, and other routes usually take over. The coupling along the line is very weak, as it is where symmetry forbids it, so other vibrations, or a band just past the edge, may carry the capture. The coupling is that of one of several orbitals of nearly the same energy, so the carrier's own may differ. An attractive centre often captures much faster through its hydrogen-like states.", "direct_multiphonon_cross_section_at_300_K_cm²": {"HSE06": "under 1e-24", "DD-r²SCAN": "under 1e-24", "HISS": "under 1e-24", "r²SCAN": "under 1e-24"}, "in_HSE06": {"coupling_eV_per_u½Å": 0.0005, "coupling_taken_at": "W_C(0)", "Sommerfeld_factor_at_300_K": 16.0}}, "agreement_between_methods": {"the_level_lies": {"in the gap's upper half": "HSE06, DD-r²SCAN, HISS and r²SCAN"}, "the_lower_barrier_on_the_curves_is": {"neither, within 0.05 eV or both too high": "HSE06, DD-r²SCAN, HISS and r²SCAN"}, "the_electron's_capture_is": {"inverted": "HSE06, DD-r²SCAN, HISS and r²SCAN"}, "the_hole's_capture_is": {"inverted": "HSE06, DD-r²SCAN, HISS and r²SCAN"}, "range_of_λ_among_the_hybrids_as_percent_of_its_mean": 4}, "atoms_in_HSE06": {"orbital_that_takes_the_carrier": "By Löwdin's projections at x = 0.5 and one k-point, which can make like atoms differ, it has 76% on W1 (mostly d), and 2% on the half of the atoms that is furthest from the defect.", "bonds_and_near_distances_that_change_most_Å_from_0_to_-1": ["C10–W1 2.594 → 2.581", "C9–W1 2.593 → 2.581", "C8–W1 2.593 → 2.581", "C5–W1 2.593 → 2.581", "C7–W1 2.593 → 2.598", "C6–W1 2.593 → 2.598"], "columns": "atom | place at x = 0, in Å from the defect's middle | move to x = 1, in Å | moments at x = 0 and 1, in μB", "nearest_atoms": ["W1 | 0.00 0.00 0.00 | 0.00 0.00 0.00 | 1.33 0.65", "C1 | 1.08 1.08 1.08 | 0.00 0.00 0.00 | 0.04 0.02", "C2 | 1.08 -1.08 -1.08 | 0.00 0.00 0.00 | 0.04 0.02", "C3 | -1.08 1.08 -1.08 | 0.00 0.00 0.00 | 0.04 0.02", "C4 | -1.08 -1.08 1.08 | 0.00 0.00 0.00 | 0.04 0.02", "C5 | 1.83 1.83 0.02 | -0.01 -0.01 0.00 | 0.03 0.02", "C6 | 1.83 0.02 1.83 | 0.00 0.01 0.01 | 0.03 0.01", "C7 | 0.02 1.83 1.83 | 0.01 0.00 0.01 | 0.03 0.01", "C8 | 1.83 -1.83 -0.02 | -0.01 0.01 0.00 | 0.03 0.02", "C9 | -1.83 1.83 -0.02 | 0.01 -0.01 0.00 | 0.03 0.02", "C10 | -1.83 -1.83 0.02 | 0.01 0.01 0.00 | 0.03 0.02"]}, "curves_in_HSE06": {"columns": "x | Q in u½Å | the cell's energy in eV above its own minimum, of W_C(0) | of W_C(-1). Brackets mark a point that the curve leaves out, as one charge's electrons are changing their state there or before it, and a dash one that wasn't obtained.", "points": ["-9.60 | -1.82 | 2.597 | –", "-7.03 | -1.33 | 1.398 | –", "-4.59 | -0.87 | 0.598 | (0.622)", "-2.21 | -0.42 | 0.139 | 0.293", "0.00 | 0.00 | 0.000 | 0.029", "0.50 | 0.09 | 0.007 | 0.007", "1.00 | 0.19 | 0.029 | 0.000", "3.21 | 0.61 | 0.297 | 0.141", "5.57 | 1.05 | 0.895 | 0.601", "7.96 | 1.51 | 1.835 | 1.401", "10.47 | 1.98 | 3.184 | 2.601"]}, "host_crystal": {"primitive_cell_Å": ["0.0000 1.7799 -1.7799", "-1.7799 -1.7799 0.0000", "0.0000 1.7799 1.7799"], "supercell_matrix": [[-3, 0, 3], [-3, 0, -3], [-3, -6, -3]], "nearest_image_Å": 10.7, "means_over_directions_in_r²SCAN": {"optical_permittivity": 5.78, "static_permittivity": 5.78}, "masses_of_one_band_and_valley_in_HSE06": {"electron": {"density_of_states": 0.48, "harmonic_mean": 0.37}, "hole": {"density_of_states": 0.61, "harmonic_mean": 0.33}}}, "run_times": ["HSE06 relaxation and search for lower electronic states in our DFT code, 3 runs (216 atoms): 23 to 58 s each on one H100.", "HSE06 in our DFT code: both charges' relaxations, the points of both curves, and the searches for lower electronic states (216 atoms): 260 s on one H100.", "HSE06 relaxation of the perfect supercell, and band edges in the primitive cell, in our DFT code (216 atoms): 9 s on one H200.", "HSE06 electron–phonon couplings with the band edges in our DFT code (216 atoms): 178 s on one H100.", "DD-r²SCAN in our DFT code: both charges' relaxations, the points of both curves, and the searches for lower electronic states (216 atoms): 254 s on one H100.", "DD-r²SCAN relaxation of the perfect supercell, and band edges in the primitive cell, in our DFT code (216 atoms): 15 s on one H200.", "HISS in our DFT code: both charges' relaxations, the points of both curves, and the searches for lower electronic states (216 atoms): 315 s on one H100.", "HISS relaxation of the perfect supercell, and band edges in the primitive cell, in our DFT code (216 atoms): 27 s on one H200.", "r²SCAN in our DFT code: both charges' relaxations, the points of both curves, and the searches for lower electronic states (216 atoms): 1,217 s on 32 vCPUs (AMD EPYC 9755).", "r²SCAN relaxation of the perfect supercell, and band edges in the primitive cell, in our DFT code (216 atoms): 27 s on 32 vCPUs (Intel Xeon)."]}